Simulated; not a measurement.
{"formula": "CsBF4", "space_group": "Pnma", "property": "barrier to an ion's migration", "of": {"ion": "Cs", "charge": 1, "mechanism": "vacancy", "path": "the easiest that leads in all three directions"}, "method": {"name": "r²SCAN in a supercell, on paths from nudged elastic bands in the learned potential PET-MAD", "program": "The DFT code, with UPET 0.3.1 and ASE 3.30 for the paths", "known_error": ""}, "notes": ["The barrier is the least energy, above the lowest form of one isolated vacancy, at which the hops that were found join into one network in three directions. The energy to make the vacancy, its binding to other defects, and zero-point motion are left out.", "The supercell has 48 atoms and repeats every 9.5 Å, with the crystal's lattice held. The vacancy is made by removing Cs⁺, against a uniform background charge, so no polaron goes with it.", "The potential's own figures come from structures that the learned potential PET-MAD relaxed and DFT didn't. The potential was trained on r²SCAN, and has no notion of charge.", "The search follows a limited number of forms and hops, and can miss a lower path.", "Fixed settings of the search for hops, unless a run says otherwise: BFGS relaxes the defect's forms to 0.015 eV/Å or for 150 steps, whichever comes first. Each hop is first relaxed halfway along, in up to 5 of the roomiest ways past the atoms in between. Only hops that may bear on a barrier, and a few more, get a band, by one of those ways. Another way gets one only if its middle lies below that band's top, so a lower way can be missed. A band starts with 5 to 9 images between its ends, and has springs of 1 eV/Å² and the improved tangent. FIRE moves it to 0.3 eV/Å or for 25 steps, and then, with its top image climbing and looser limits for the others, to 0.04 eV/Å or for 80 steps. A band that passes a resting place is split there. A top image that hasn't settled is then moved on its own, by BFGS. A hop is given up if its ends relax to other places, if over 0.12 eV/Å is left on its top image, or if an atom jumps over 2.2 Å between images. In a larger cell BFGS relaxes each form and saddle to 0.01 eV/Å or for 110 steps, with a saddle kept from moving along its unstable mode, or along its band if none is found. It counts as lost there if its fastest atom's distance to one of its 4 nearest neighbours changes by over 0.3 Å. Any band still running 120 minutes into the search is stopped, and so is any relaxation at 180 minutes.", "Fixed settings of the denser bands in PET-MAD: up to 12 hops that still have no saddle, and may decide the easiest path or the barrier that was asked for, get such bands from two starts, and keep the lower. Those have 7 to 35 images between their ends, whatever number the run has set, and springs of 5 eV/Å². FIRE moves them whole for up to 250 steps, and only then do their top images climb, by BFGS. They are given up 220 minutes into the search, and in this potential the search's other two limits on time are 180 minutes longer than usual.", "Fixed settings of DFT's correction of a hop: it takes up to 10 quasi-Newton steps, which start from the potential's force constants and move no atom over 0.2 Å. They end once the next is predicted to change the energy by under 0.02 eV, or 0.06 after the last that is allowed, and that change is added. A saddle whose first forces reach 0.15 eV/Å (rms) is also tested by a step off it, if any step is left.", "The remaining notes are on the crystal's structure and ground state.", "The gap of a halide in r²SCAN is typically 25 to 35% too narrow, by our tests."], "caution": "Some of these results are doubtful; see the notes after them.", "structure": {"cell": {"a": 9.73, "b": 5.702, "c": 7.653}, "sites": [["Cs", "4c", 0.1967, 0.25, 0.1559], ["B", "4c", 0.0406, 0.25, 0.7047], ["F", "4c", 0.1237, 0.25, 0.556], ["F", "4c", 0.4013, 0.25, 0.8405], ["F", "8d", 0.0693, 0.0494, 0.806]], "relaxed_in": "r²SCAN", "starting_structure": "a measured one from the Crystallography Open Database"}, "values": {"barrier_in_all_three_directions_eV": 0.96, "hops_calculated_in_DFT": [{"between": "two Cs sites", "length_Å": 4.88, "saddle_above_the_lowest_form_eV": 0.61}, {"between": "two Cs sites", "length_Å": 5.34, "saddle_above_the_lowest_form_eV": 0.96}, {"between": "two Cs sites", "length_Å": 5.07, "direction": "in the ac plane", "saddle_above_the_lowest_form_eV": 1.2}], "neighbours_of_the_moving_ion": {"at_the_limiting_saddle": "8 F at 2.95 to 3.44 Å and 2 B at 3.30 Å", "nearest_other_atom_there": "F at 3.48 Å", "nearest_F_when_it_is_on_its_lattice_site": "12 at 3.07 to 3.43 Å"}, "by_the_learned_potential_alone": {"barrier_in_all_three_directions_without_size_correction_eV": 1.04, "energies_along_the_limiting_hop_without_size_correction_eV": [0.0, 0.18, 0.45, 0.77, 0.99, 1.04, 1.02, 0.82, 0.49, 0.19, 0.01], "limiting_hop_bows_by_Å": 0.1}}, "ground_state": {"method": "r²SCAN", "program": "dft", "energy_above_hull_meV_per_atom": 0, "magnetic_order": "none"}, "notes_on_the_results": {"notes": ["For the lowest vacancy and 1 of the other saddles, DFT's energy is that of a structure which the potential relaxed and DFT didn't, since DFT's forces on it were already small.", "The barrier isn't corrected for the strain between the defect and its periodic copies, which is often worth 0.1 eV. The potential's correction, from a cell of 288 atoms (18.1 Å), wasn't applied, since its energies shift there against each other by up to 0.25 eV, which is more than strain would explain, so the cell's size may matter more than usual. With the larger cell's energies, the potential's own barrier would go from 1.04 to 0.94 eV. No elastic band was run there, and its forms and saddles were only relaxed again, so one of them may have turned into another.", "On the potential's vacancy and saddle, r²SCAN found forces of 0.22 eV/Å (rms). Relaxing the saddle in r²SCAN moved atoms by up to 0.50 Å. That took 5 steps for the saddle.", "Of 5 candidate hops, the potential has a finished band for each. With no correction for the cell's size, it has the limiting hop's top at 1.04 eV. The lowest hops that this calculation left to the potential are one of 5.70 Å along b, with its top at 0.90 eV; one of 6.98 Å, at 1.81 eV.", "The easiest path, which crosses the crystal in the bc plane, takes 0.50 eV with a size correction, by a calculation that rests partly on structures which only the potential relaxed.", "In the supercell the potential has 0.63 eV for the saddle that limits its own easiest path, and on the same structures, with no atom moved, a second potential, PET-OMat, has 0.67 eV.", "The remaining notes are on the crystal's structure and ground state.", "Learned potentials relaxed some other structures of this formula and put them higher, and DFT didn't calculate them, so one may still be lower."]}, "run_times": {"this_property": ["The learned potential PET-MAD, relaxations and nudged elastic bands for a vacancy's hops, then single points of the smaller cell in PET-OMat (47 atoms, at least 5 paths, minima and saddles relaxed again with 287 atoms): 14 min on 16 vCPUs (AMD EPYC).", "The learned potential PET-MAD, finite-difference Hessian to precondition DFT's steps, 4 runs (47 atoms): 31 to 43 s each on 4 vCPUs, summing to 2.5 min.", "r²SCAN single point, 11 runs (47 atoms, 1 k-point, charged cell): 13 to 19 s each on 4 vCPUs (AMD EPYC), summing to 2.8 min.", "Together these used 4.1 vCPU-hours."]}}